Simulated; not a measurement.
{"formula": "LiBa3Mo2O9", "space_group": "P-3m1", "property": "band gap", "method": {"name": "HSE06, without phonons or spin–orbit coupling", "program": "The DFT code, with its own PAW data", "known_error": "We have no test on such magnets, and in our tests on 44 magnetic insulators of 3d metals HSE06 missed the measured gap by 0.7 eV on average."}, "notes": ["An atomic sphere holds only a third to three quarters of a 4d or 5d ion's spin.", "The remaining notes are on the crystal's structure and ground state.", "r²SCAN+U can choose the wrong magnetic order, or give one to a crystal that really has none."], "caution": "Some of these results are doubtful; see the notes after them.", "structure": {"cell": {"a": 5.765, "c": 7.04}, "sites": [["Li", "1a", 0, 0, 0], ["Ba", "1b", 0, 0, 0.5], ["Ba", "2d", "1/3", "2/3", 0.1648], ["Mo", "2d", "1/3", "2/3", 0.6766], ["O", "3f", 0.5, 0, 0.5], ["O", "6i", 0.1758, 0.8242, 0.8163]], "relaxed_in": "r²SCAN+U (U = 2.7 eV on Mo)", "starting_structure": "a calculated one from the Alexandria database"}, "values": {"band_gap_eV": 0.15, "gap_type": null, "least_direct_gap_eV": null, "sizes_of_the_largest_moments_within_atomic_spheres_μB": {"Mo": 0.38}}, "ground_state": {"method": "r²SCAN+U", "program": "dft", "energy_above_hull_meV_per_atom": 6, "band_gap_eV": 0.0, "magnetic_order": "ferromagnetic", "kind_of_order_is_decided_in_this_method": false}, "notes_on_the_results": {"notes": ["By itself the majority spin has a gap of 0.15 eV, and the minority spin one of 3.64.", "The band edges were sought over the whole zone, but the least direct gap wasn't.", "HSE06's state is the lowest that the DFT code found in a search among other orbitals, spin states and valences, in the ground state's cell and magnetic order.", "It lies 0.3 meV per atom below the state that HSE06 reaches without a search, which over the whole zone has no gap, or one under 0.05 eV.", "So the result hangs on a very small difference in energy.", "Atoms of Mo whose moments are alike in size in r²SCAN+U, at about 0.28 μB, have from 0.18 to 0.38 μB in it.", "Its electrons have less symmetry than the structure, which wasn't relaxed in that state.", "A distortion would probably widen the gap.", "The search can miss a lower state, and doesn't try orders of the charges or orbitals that need a larger cell.", "The gap is from a k-mesh of 100 points, and is 1% wider on one of 294.", "HSE06 can hold up moments and open a false gap in a compound of a 4d or 5d metal that is really a metal, as many ruthenates and molybdates are.", "The remaining notes are on the crystal's structure and ground state.", "The magnetic order is undecided, since the lowest states are too close to rank with confidence.", "The Mo ions lie on a symmetry axis and, by a rough count from the net moment, may have their d level partly filled, and no run started from a Jahn–Teller distortion that alternates from ion to ion. So r²SCAN+U could have missed a gap that needs such a distortion, or an order of the orbitals or charges.", "The crystal comes out as a metal with its U, which suits insulators: a U favours moments, and an order of charges or orbitals that would open a gap can be missed."]}, "run_times": {"this_property": ["HSE06 single point (15 atoms, 100 k-points, spin-polarised): 46 s on 16 vCPUs (Intel Xeon).", "HSE06 search for a lower state of the electrons (15 atoms, 100 k-points, spin-polarised): 7.8 min on 16 vCPUs (Intel Xeon).", "HSE06 single point with a search for the band edges (15 atoms, 100 k-points, spin-polarised): 54 s on 16 vCPUs (Intel Xeon).", "HSE06 single point with a search for the band edges, on a denser k-mesh (15 atoms, 294 k-points, spin-polarised): 3.1 min on 16 vCPUs (Intel Xeon).", "HSE06 single point, repeated for the band edges of the state without a search (15 atoms, 100 k-points, spin-polarised): 89 s on 16 vCPUs (Intel Xeon).", "HSE06 single point for the band edges of the state without a search (15 atoms, 100 k-points, spin-polarised): 94 s on 16 vCPUs (Intel Xeon).", "Together these used 4.2 vCPU-hours."]}}